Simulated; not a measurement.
{"formula": "Ag3Br2Cl4", "space_group": "C2/m", "property": "effective masses", "method": {"name": "r²SCAN+rVV10 without spin–orbit coupling or phonons, as the bare bands' conductivity masses, averaged over each edge's carriers at 300 K", "program": "The DFT code and BoltzTraP2 26.3.1", "known_error": "We have no test on magnets, whose masses depend strongly on the functional."}, "notes": ["The layers lie in the ab plane.", "A carrier's mass is the harmonic mean over directions.", "The distance to the next band is the least at one k-point, among the states within 0.1 eV of the edge.", "The moments are held in their order, which a real crystal may have lost at 300 K. Another order, even of nearly the same energy, can halve or double a heavy mass.", "The remaining notes are on the crystal's structure and ground state.", "Without a U, the gap in r²SCAN+rVV10 of a compound with moments on an open d shell can be several times too narrow.", "r²SCAN+rVV10 can choose the wrong magnetic order, or give one to a crystal that really has none."], "caution": "Some of these results are doubtful; see the notes after them.", "structure": {"cell": {"a": 7.054, "b": 11.698, "c": 5.816, "beta": 108.95}, "sites": [["Ag", "2a", 0, 0, 0], ["Ag", "4e", 0.25, 0.25, 0], ["Br", "4i", 0.3933, 0, 0.7977], ["Cl", "8j", 0.1474, 0.1486, 0.3052]], "relaxed_in": "r²SCAN+rVV10", "starting_structure": "a calculated one from the Alexandria database"}, "values": {"electron_mass_mₑ": 2.0, "electron_masses_by_direction_mₑ": {"at 19° from the normal to the ab plane": 0.91, "along b": 3.0, "at 19° from a": 17}, "electron_mass_within_layers_mₑ": 4.0, "electron_density_of_states_mass_mₑ": 4.4, "effective_density_of_conduction_states_at_300_K_per_cm3": 2.3e+20, "distance_to_the_next_conduction_band_of_its_spin_eV": 0.94, "hole_mass_mₑ": 1.6, "hole_masses_by_direction_mₑ": {"along b": 0.91, "at 3° from [101]": 1.8, "at 8° from [10−1]": 3.8}, "hole_mass_within_layers_mₑ": 1.3, "hole_density_of_states_mass_mₑ": 1.8, "effective_density_of_valence_states_at_300_K_per_cm3": 6.1e+19, "distance_to_the_next_valence_band_of_its_spin_eV": 0.01}, "ground_state": {"method": "r²SCAN+rVV10", "program": "dft", "energy_above_hull_meV_per_atom": 95, "magnetic_order": "antiferromagnetic"}, "notes_on_the_results": {"notes": ["The gap of these bands, 0.24 eV, is well under HSE06's, 1.14, so their edges may be other states than the real ones, or have other shapes.", "The magnetic cell is twice as large as the crystal's primitive cell. That folds the bands, so the next band can be the same one, brought from another wavevector."]}, "run_times": {"this_property": ["r²SCAN+rVV10 single point with band energies, 5 runs (18 atoms, 240 k-points, spin-polarised): from 50 s (bands at 42 k-points) to 3.5 min (bands at 320 k-points) on 16 vCPUs (Intel Xeon), summing to 11 min.", "BoltzTraP2, band interpolation and Boltzmann transport (18 atoms, 10 bands, 554 irreducible k-points): 5 s on 4 vCPUs (Intel Xeon).", "Together these used 3.1 vCPU-hours."]}}